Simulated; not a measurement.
{"formula": "NaClO3", "space_group": "P2_13", "property": "relaxed structure and ground state", "method": {"name": "HSEsol", "program": "dft", "in_general": "The crystal is relaxed with density functional theory in a plane-wave PAW code, using HSEsol, a hybrid of PBEsol with a quarter of exact exchange at short range, with spin. DFT starts from a learned potential's guess (PET-MAD or PET-OMat) where that lies near the starting structure, and from the starting structure too where the guess goes far. A few collinear magnetic orders are tried wherever a moment survives, and the relaxation keeps the starting symmetry unless such an order lowers it. All this is at 0 K, for perfectly ordered crystals, without zero-point energy, spin–orbit coupling, a Hubbard U or long-range dispersion forces. Here r²SCAN relaxes each crystal first and searches its magnetic orders. HSEsol then relaxes it again on a coarser k-mesh, and its energy is corrected to the usual mesh by the change that r²SCAN shows between the two. In HSE06, where we tested it, that leaves an error of about 2 meV per atom in an insulator, and up to 20 in a metal. Where both functionals give a crystal no moments and a gap of over 0.15 eV, and r²SCAN shows that the coarser mesh displaces its structure, that is corrected in the same way.", "caveats": ["HSEsol keeps HSE06's screening length, which HSE06's authors chose partly by its agreement with 13 solids' measured band gaps, and this crystal may have been among them."]}, "values": {"volume_Å3_per_atom": 13.86, "density_g_per_cm3": 2.55, "formation_energy_eV_per_atom": -0.709, "band_gap_eV": 7.64, "least_direct_gap_eV": 7.64, "magnetic_order": "none"}, "structure": {"cell": {"a": 6.52}, "sites": [["Na", "4a", 0.0704, 0.0704, 0.0704], ["Cl", "4a", 0.4147, 0.4147, 0.4147], ["O", "12b", -0.0004, 0.1988, 0.4089]], "relaxed_in": "HSEsol", "starting_structure": "a measured one from the Crystallography Open Database", "before_relaxation": {"space_group": "P2_13", "cell": {"a": 6.57}, "sites": [["Na", "4a", 0.064, 0.064, 0.064], ["Cl", "4a", 0.417, 0.417, 0.417], ["O", "12b", 0, 0.197, 0.408]]}}, "measured": ["Measured at an unlisted temperature: a = 6.570 Å (Zeitschrift für Kristallographie 71, 517, 1929; COD 1010216). Cells that old were often given in kX units, and so may be 0.2% too short. The relaxed volume is 2.3% smaller. In the measured cell, the relaxed fractional coordinates put every atom within 0.08 Å of its measured place."], "notes_on_the_results": {"notes": ["Relaxed NaClO₃: space group P2_13, 20 atoms in the primitive cell, 13.86 Å³ per atom, 2.55 g/cm³", "Neighbours: Na has 6 O (3 at 2.41 and 3 at 2.47 Å) [NaO₆ octahedron, angles 83 to 105°]. Cl has 3 O at 1.48 Å. O has 1 Cl at 1.48 Å and 2 Na at 2.41 and 2.47 Å.", "Formation energy: −0.709 eV per atom, from bcc Na (space group Im-3m), Cl₂ molecules and O₂ molecules.", "Magnetism: no moments.", "r²SCAN had relaxed the crystal to 13.98 Å³ per atom.", "Band gap (HSEsol): 7.64 eV, direct, at a point near k = (0.4, 0, 0). On this structure r²SCAN's gap is 6.43 eV, and direct. Here k is in the reciprocal axes of the conventional cell."]}, "run_times": {"this_calculation": ["r²SCAN single point, 4 runs (20 atoms): from 3 s (3×3×3 k-mesh) to 16 s (32 k-points, spin-polarised) on 4 vCPUs (AMD EPYC), summing to 34 s.", "r²SCAN relaxation (20 atoms, 32 k-points, 5 steps): 20 s on 4 vCPUs (AMD EPYC).", "HSEsol relaxation (20 atoms, 3×3×3 k-mesh, 5 steps): 55 s on 16 vCPUs (AMD EPYC).", "r²SCAN single point with band energies, 3 runs (20 atoms, 32 k-points): from 6 s (bands at 7 k-points) to 16 s (bands at 33 k-points) on 4 vCPUs (AMD EPYC), summing to 32 s.", "HSEsol single point with band energies (20 atoms, 3×3×3 k-mesh, bands at 3 k-points): 95 s on 16 vCPUs (AMD EPYC).", "Together these used 46 vCPU-minutes."]}}